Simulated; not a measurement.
{"formula": "ZnInGaTe4", "space_group": "I-4", "property": "lattice thermal conductivity", "of": {"temperature_K": 300}, "method": {"name": "the phonons' Boltzmann equation with three-phonon, four-phonon and isotope scattering, and wave-like tunnelling between branches, on forces from r²SCAN+rVV10", "program": "The DFT code, phono3py 4.13 and FourPhonon 1.3, with our own scripts for the force constants", "known_error": "In our test of r²SCAN near 300 K on 44 crystals that are bonded in three dimensions, it lay typically 13% above single crystals' measured values and 50% above polycrystals', and one in ten was off by a factor of 2."}, "notes": ["In and Ga are ordered here on sites with like surroundings, over which a real sample may mix them at random. The conductivity is the ordered model's. Scattering by disorder is left out, so the disordered alloy's may be several times lower, above all where it mixes unlike masses.", "The conductivity is a mean over directions, for the perfect lattice as it is at 0 K, whether or not that survives to this temperature.", "The force constants were fitted to the forces in 206 randomly displaced supercells, with Born charges found by perturbation theory with r²SCAN.", "The strongest bonds set the cubic forces' share, which says little of a loosely held atom.", "The carriers' medians are weighted by the heat that each mode carries, and that of the free path needn't be the product of the other two. These medians follow whichever modes still carry the heat, so more scattering can raise them.", "Branches are counted from the lowest at each wavevector.", "The phonons' mesh has 1,690 wavevectors, and a listed mode's share of the heat is that of all its equivalent wavevectors together. The modes nearest Γ also stand for the longer waves that the mesh misses, so their shares, and those of the lowest frequencies, depend on the mesh.", "Tunnelling between branches is in the conductivity, and is left out of the shares of the heat and of the medians.", "The grains' walls are taken to scatter every phonon. The values by axis within one grain include tunnelling.", "Wavevectors q are in the reciprocal axes of the conventional cell.", "The values leave out spin–orbit coupling.", "The remaining notes are on the crystal's structure and ground state.", "The gap in r²SCAN+rVV10 is typically 20 to 30% too narrow, by our tests.", "With spin–orbit coupling a gap in r²SCAN+rVV10 is usually too narrow, so it needn't be nearer the real one than the gap without."], "values": {"conductivity_W_per_m_K": 4.3, "conductivity_by_axis_W_per_m_K": {"a": 4.7, "b": 4.7, "c": 3.7}, "isotopically_pure_conductivity_W_per_m_K": 4.4, "conductivity_in_100_nm_grains_W_per_m_K": 2.5, "conductivity_by_axis_within_one_100_nm_grain_W_per_m_K": {"a": 2.8, "b": 2.8, "c": 1.9}, "frequency_below_which_heat_is_carried_in_100_nm_grains_cm-1": {"50%": 38, "90%": 69}, "percent_of_heat_by_the_lowest_three_branches_in_100_nm_grains": 71, "lattice_thermal_diffusivity_mm2_per_s": 3.4, "isochoric_heat_capacity_MJ_per_m3_K": 1.27, "heat_carriers": {"median_free_path_nm": 73, "median_speed_km_per_s": 1.6, "median_lifetime_ps": 42, "percent_of_heat_capacity_that_carries_half_the_heat": 1.5}, "frequency_below_which_heat_is_carried_cm-1": {"50%": 31, "90%": 62}, "percent_of_heat_by_frequency_cm-1": {"0 to 10": 4, "10 to 20": 18, "20 to 30": 25, "30 to 40": 23, "40 to 50": 12, "50 to 60": 7, "60 to 70": 6, "70 to 80": 2, "over 80": 3}, "percent_of_heat_by_branch": {"1": 31, "2": 28, "3": 23, "4": 3, "5": 4, "6": 4, "7 to 21": 7}, "modes_that_carry_the_most_heat": [{"branch": 3, "at": "q = (1/13, 0, 0)", "equivalent_wavevectors": 4, "frequency_cm-1": 13, "speed_km_per_s": 3.0, "lifetime_ps": 180, "percent_of_heat": 2.8}, {"branch": 3, "at": "q = (1/13, 0, 1/5)", "equivalent_wavevectors": 8, "frequency_cm-1": 22, "speed_km_per_s": 3.1, "lifetime_ps": 77, "percent_of_heat": 2.6}, {"branch": 2, "at": "q = (1/13, 0, 0)", "equivalent_wavevectors": 4, "frequency_cm-1": 10, "speed_km_per_s": 2.3, "lifetime_ps": 230, "percent_of_heat": 2.0}, {"branch": 1, "at": "q = (1/13, 0, 1/5)", "equivalent_wavevectors": 8, "frequency_cm-1": 10, "speed_km_per_s": 1.6, "lifetime_ps": 230, "percent_of_heat": 2.0}, {"branch": 3, "at": "q = (0, 0, 1/5)", "equivalent_wavevectors": 2, "frequency_cm-1": 16, "speed_km_per_s": 2.9, "lifetime_ps": 160, "percent_of_heat": 1.6}, {"branch": 1, "at": "q = (1/13, 0, 0)", "equivalent_wavevectors": 4, "frequency_cm-1": 9, "speed_km_per_s": 2.0, "lifetime_ps": 230, "percent_of_heat": 1.6}, {"branch": 3, "at": "q = (1/13, 1/13, 1/5)", "equivalent_wavevectors": 8, "frequency_cm-1": 29, "speed_km_per_s": 3.3, "lifetime_ps": 45, "percent_of_heat": 1.5}, {"branch": 2, "at": "q = (1/13, 0, 1/5)", "equivalent_wavevectors": 8, "frequency_cm-1": 16, "speed_km_per_s": 2.2, "lifetime_ps": 88, "percent_of_heat": 1.5}], "heat_capacity_weighted_anharmonic_linewidth_percent_of_frequency": 0.95, "cubic_forces_at_classical_thermal_displacements_percent_of_harmonic": 20, "four_phonon_percent_of_heat_carrying_phonons_scattering": 9, "tunnelling_percent_of_conductivity": 1}, "structure": {"cell": {"a": 6.017, "c": 12.229}, "sites": [["Zn", "2a", 0, 0, 0], ["In", "2c", 0, 0.5, 0.25], ["Ga", "2b", 0, 0, 0.5], ["Te", "8g", 0.2199, 0.2763, 0.6276]], "relaxed_in": "r²SCAN+rVV10", "starting_structure": "a calculated one, made by putting other elements into a structure from the Materials Project or the Crystallography Open Database and relaxing it with the learned potential PET-OMat"}, "ground_state": {"method": "r²SCAN+rVV10", "program": "dft", "energy_above_hull_meV_per_atom": 3, "magnetic_order": "none"}, "notes_on_the_results": {"notes": ["The conductivity would be 10% higher without four-phonon scattering, and 1% lower in the relaxation-time approximation.", "Our own correction for the longest sound waves, which phono3py's mesh samples poorly, gives 9% of the conductivity.", "By the fitted force constants, the lowest optical mode at Γ is 55 cm⁻¹, moving the atoms mostly perpendicular to c, with 60% of its kinetic energy on Te, 21% on In and 14% on Zn; and the lowest mode of the waves that double the cell, at q = (1/2, 1/2, 0), is 30 cm⁻¹, with 60% of its kinetic energy on Te and 25% on In. Under 40 cm⁻¹ the fit can be off by tens of cm⁻¹, and can hide a weak instability. A mode can be low because its atoms are heavy, so these shares needn't show which atom is held most loosely.", "A separate calculation of its harmonic spectrum, by frozen waves, found no imaginary mode at its own wavevectors."]}, "run_times": {"this_property": ["Drawing of randomly displaced supercells: 1 s on 4 vCPUs (AMD EPYC).", "r²SCAN+rVV10 single point, 156 runs: from 6 s (28 atoms, 2×2×2 k-mesh) to 20 s (35 atoms, 16 k-points) on 16 vCPUs (AMD EPYC), summing to 27 min.", "r²SCAN+rVV10 single point, 54 runs (21 atoms): from 16 s (9 k-points) to 28 s (12 k-points) on 4 vCPUs (AMD EPYC), summing to 18 min.", "r²SCAN DFPT permittivity and Born charges with their ground state (7 atoms, 5×5×5 k-mesh, 8×8×8 k-mesh for the density and further k-points of its own for the field's response): 2.3 min on 4 vCPUs (AMD EPYC 9R45).", "phono3py and FourPhonon, phonon Boltzmann transport with three-phonon scattering and randomly sampled four-phonon processes, after a fit of force constants to given forces (7 atoms, 1,690 three-phonon q-points): 6.2 min on 16 vCPUs (Intel Xeon).", "Together these used 10 vCPU-hours."]}}